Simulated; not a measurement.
{"formula": "Mg2CrTaN4", "space_group": "P2/m", "property": "vacancy", "of": {"defect": "Cr vacancy", "charge": 0}, "method": {"name": "r²SCAN supercell, relaxed in a fixed cell", "program": "dft", "known_error": "In 25 pure metals the vacancy's energy was 0.3 eV from the measured one on average and up to 1.1 eV off, and five vacancies other than O's in compounds with a gap were 0.2 to 1.1 eV too low; no alloy or metallic compound was checked, and of magnetic compounds only two oxides, whose O vacancies were 0.3 and 0.9 eV too high."}, "notes": ["It is in an antiferromagnetic supercell of 96 atoms that repeats every 10.2 Å.", "In the compound the chemical potential of Cr is at most its element's, and wherever it is lower, the vacancy costs less by as much.", "Only the neutral defect was calculated, though in a crystal with a gap a charged one may cost less.", "The values leave out spin–orbit coupling.", "The remaining notes are on the crystal's structure and ground state.", "r²SCAN can choose the wrong magnetic order, or give one to a crystal that really has none."], "caution": "Some of these results are doubtful; see the notes after them.", "values": {"formation_energy_with_its_atom_put_in_its_element_eV": 5.57, "the_same_with_no_atom_moved_eV": 7.43, "element_as": "antiferromagnetic bcc Cr (space group Im-3m)", "change_of_net_moment_muB": null}, "structure": {"cell": {"a": 5.195, "b": 3.048, "c": 5.323, "beta": 108.79}, "sites": [["Mg", "1a", 0, 0, 0], ["Mg", "1e", 0.5, 0.5, 0], ["Cr", "1f", 0, 0.5, 0.5], ["Ta", "1g", 0.5, 0, 0.5], ["N", "2m", 0.2465, 0, 0.7339], ["N", "2n", 0.2581, 0.5, 0.2669]], "relaxed_in": "r²SCAN", "starting_structure": "a calculated one from the Alexandria database"}, "ground_state": {"method": "r²SCAN", "program": "dft", "energy_above_hull_meV_per_atom": 0, "magnetic_order": "antiferromagnetic"}, "notes_on_the_results": {"notes": ["Relaxing moves the nearest atoms: 6 N by 0.12 Å outwards on average.", "It has a net moment of 0.64 μB. This cell's electrons don't divide between the spins in whole numbers, as a lone defect's would, so its moment is unsure. The crystal's gap in r²SCAN is 0.70 eV, and the vacancy leaves 1.0 empty states in it, about 0.3 eV above the valence band, and 1.0 holes in the valence band or near it. Further empty levels lie down to about 0.1 eV under the conduction band. Electrons or holes crowd the band of so small a cell, and an estimate of that, 0.14 eV, has been taken off the energy. Even so, the vacancy's energy can lie 0.5 eV from a lone one's.", "Many real oxides, nitrides and halides trap a hole on one or two anions beside a cation's vacancy, and a functional without exact exchange tends to spread it. So such a vacancy's empty levels may lie much deeper in the gap, and nothing here shows that it is a shallow acceptor.", "A learned potential (PET-OMat) gave DFT its first guess, and found no other low minimum by pushing the atoms around this vacancy. Six further starting structures for DFT had a new bond between two of the vacancy's anions, or one anion moved into the empty site. Those gave no clearly lower form. Also relaxed: the same site from a starting structure with bonded anions, 1.82 eV higher (its largest move is N's 0.73 Å and its shortest new contact is N–N at 1.49 Å); the same site from a starting structure with an anion in the empty site, 3.01 eV higher (its largest move is N's 0.90 Å and its shortest new contact is N–N at 1.45 Å); the same site from a starting structure with an anion in the empty site, 3.71 eV higher (its largest move is N's 1.81 Å, its shortest new contact is N–N at 1.52 Å and its highest filled level lies about 0.3 eV above the valence band).", "The remaining notes are on the crystal's structure and ground state.", "Without a U, the gap in r²SCAN of a compound with moments on an open d shell can be several times too narrow."]}, "run_times": {"this_property": ["The learned potential PET-OMat, relaxations of a supercell with a vacancy (95 atoms, 1 defect position): 50 s on 16 vCPUs (Intel Xeon).", "r²SCAN relaxation in a fixed cell, 8 runs (12 k-points, spin-polarised): from 2.1 min (96 atoms, 5 steps) to 8.0 min (95 atoms, 16 steps) on 16 vCPUs (Intel Xeon), summing to 42 min.", "r²SCAN single point, 7 runs (spin-polarised): from 51 s (16 atoms, 270 k-points) to 4.2 min (95 atoms, 45 k-points) on 16 vCPUs (Intel Xeon), summing to 14 min.", "r²SCAN single point (16 atoms, 72 k-points, spin-polarised): 33 s on 4 vCPUs (Intel Xeon).", "Together these used 15 vCPU-hours.", "Its runs, timed or not, include those on the perfect crystal, but not any shared ones behind its element's energy."]}}